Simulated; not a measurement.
{"material": "amorphous SiO₂/largely crystalline HfO₂ with an oxide layer of 75% Tl and 25% Lu", "family": "dipole layers between amorphous silica and largely crystalline hafnia", "design": {"dopant": "Tl", "codopant": "Lu", "share": 25}, "added_cations_1e14_per_cm2": {"Lu": 1.81, "Tl": 5.44}, "method": "Learned potentials made this structure. NEP89 quenched the two films, and PET-MAD relaxed them, and then, with every mass set to 25 u, melted the middle of the stack at 5000 K, held it at 3200 K for 4.5 ps, cooled it to 1400 K in 9 ps and then to 100 K, and relaxed it. r²SCAN at 500 eV (PAW, Γ point, dipole correction) then relaxed it for up to 12 steps, towards 0.12 eV/Å. Atoms tagged 0 stayed where the potentials put them, and those tagged 2 moved as one body. The undoped stacks' and crystalline oxides' values were calculated beforehand in the DFT code, with the same PAW files. A threshold shift is the vacuum step of a blank, which is the same stack with a layer of HfO₂, less this stack's.", "check_against_measurements": "This method missed its check: for six elements, differences between mean shifts were 0.32 V off, where 0.25 was allowed and predicting no change gives 0.44. That supports a large change's direction, and not its size. The other quantities are unchecked. No measured shift was compared for Lu. No measured shift was compared for Tl.", "limits": "There is no silicon channel, gate metal or fixed charge, and the layer was put at the interface by hand. The potentials have no explicit long-range electrostatics. PET-MAD's energies favour large dipoles more than r²SCAN's do, so it probably exaggerates differences between layers. The slab's free faces can set its gap. The melt's height is fixed by an assumed volume for each oxide, which the added thickness mostly repeats.", "note": "This is one small glass. Its step scatters from glass to glass by 0.6 to 1.2 V, depending on the layer, so only the mean of many is a prediction. A state's shares are as the DFT code divides it among the atoms, and another division would give other shares.", "zero_of_the_shifts": "The blank only adds HfO₂ to HfO₂, which should shift nothing, yet its vacuum step lies 0.26 ± 0.05 V from that of the stack with no layer, for an unknown cause. So the zero of these shifts is unsure by about that much, and those from the blank were mostly more negative than the measured ones.", "threshold_shift_of_all_cells_V": {"mean": -0.872, "standard_error": 0.071, "cells": 125, "mean_from_the_stack_with_no_layer": -0.607}, "r2SCAN": {"vacuum_step_hafnia_less_silica_eV": -0.863, "slab_gap_eV": 3.424, "highest_filled_state_shares": {"Si": 0.01, "O": 0.59, "Hf": 0.04, "Tl": 0.35, "Lu": 0.0}, "lowest_empty_state_shares": {"Si": 0.01, "O": 0.31, "Hf": 0.02, "Tl": 0.64, "Lu": 0.02}, "threshold_shift_V": -0.92, "largest_force_left_eV_per_angstrom": 0.115, "dopants": {"Lu": {"effective_coordination_number": 5.16, "oxygen_bond_angstrom": 2.212, "share_of_its_oxygens_on_Si": 0.18, "share_of_its_oxygens_on_Hf": 0.82}, "Tl": {"effective_coordination_number": 2.56, "oxygen_bond_angstrom": 2.525, "share_of_its_oxygens_on_Si": 0.41, "share_of_its_oxygens_on_Hf": 0.65}}, "Si_O_Si_bridges": 46, "oxygens_on_one_Si": 4, "O_O_bonds": 0}, "structure_from_the_learned_potentials": {"cell_angstrom": [10.5, 10.5, 29.0], "elements": "Si Si Si O O Si O Si O O O O O Si O Si O Si O O O Si O O Si O O O O O Si Si Si O Si Si O Si O O O O Si O Si O O O O O Si Si O O O Si Si O O O Si O O Si O O O O O O O O O O Hf O Hf Hf Hf O O Hf O O O O O O Hf Hf O Hf Hf O O Hf Hf O O Hf Hf Hf O O O Hf O Hf O Hf Hf O O O O O Hf O O Hf O O O O O O O O O O Hf O O O O O Hf O O Hf O O O Hf O Tl Tl Tl O O Lu Tl Lu Tl O O Tl O", "tags": "01111111100001010101110111110010001100111110011111000000000100001001011121112222112112211221212212122121211122121112112211112121121122212122222111111111111111", "positions_angstrom": [[6.223, 4.49, 6.449], [6.023, 4.294, 9.498], [8.327, 2.608, 10.299], [4.208, 3.017, 12.153], [8.901, 7.426, 12.975], [1.278, 5.684, 10.542], [1.037, 4.952, 9.135], [9.433, 7.356, 11.458], [10.365, 5.996, 11.312], [4.187, 0.811, 5.798], [7.568, 8.087, 5.9], [6.368, 3.982, 7.977], [7.666, 4.291, 5.701], [5.007, 7.288, 12.255], [9.73, 7.758, 7.381], [4.651, 1.446, 11.93], [4.166, 2.169, 7.992], [7.633, 0.641, 12.217], [9.373, 4.705, 7.635], [8.576, 1.921, 11.739], [3.668, 0.469, 12.754], [2.811, 9.599, 12.594], [4.89, 8.663, 6.253], [7.812, 6.84, 15.298], [7.671, 6.562, 13.704], [6.646, 5.709, 9.813], [8.2, 7.496, 10.436], [7.26, 10.367, 10.792], [3.679, 10.112, 8.092], [10.27, 10.38, 7.109], [7.506, 0.156, 9.194], [9.988, 9.17, 8.122], [6.169, 7.696, 6.709], [6.127, 0.39, 8.274], [6.72, 7.29, 9.82], [3.848, 4.438, 11.437], [9.416, 6.224, 5.352], [9.2, 7.764, 5.846], [9.593, 3.547, 9.995], [2.242, 4.711, 11.423], [3.832, 8.287, 12.781], [10.45, 8.571, 11.106], [1.35, 8.611, 10.261], [8.571, 9.499, 8.8], [10.389, 3.931, 8.648], [5.542, 7.819, 10.812], [8.322, 1.55, 9.079], [6.843, 3.24, 10.405], [2.0, 7.113, 10.282], [8.44, 10.467, 13.408], [9.216, 4.729, 6.005], [3.746, 9.859, 6.472], [6.428, 7.874, 8.332], [5.076, 3.48, 5.843], [2.205, 9.547, 5.931], [0.645, 10.102, 5.775], [0.906, 2.618, 6.106], [0.977, 9.071, 8.743], [0.717, 1.18, 5.304], [4.461, 4.327, 9.935], [3.995, 2.358, 6.372], [5.842, 6.102, 6.411], [2.51, 2.918, 5.98], [4.596, 0.791, 8.755], [4.55, 1.051, 10.346], [0.59, 2.769, 7.726], [10.373, 3.712, 5.429], [2.36, 9.6, 11.009], [10.183, 8.895, 5.08], [6.242, 7.298, 13.298], [6.132, 1.246, 12.591], [4.481, 5.731, 12.202], [9.752, 4.713, 22.098], [4.75, 8.459, 19.529], [2.026, 2.36, 16.471], [2.716, 1.024, 18.102], [1.003, 0.578, 22.391], [6.252, 8.486, 23.488], [2.748, 3.24, 23.49], [6.252, 9.96, 22.098], [7.955, 3.253, 19.53], [9.603, 2.262, 19.868], [6.251, 1.988, 21.905], [1.055, 0.795, 20.169], [4.445, 3.362, 20.198], [4.5, 1.943, 23.863], [1.002, 1.948, 23.863], [4.366, 0.844, 20.185], [6.2, 2.12, 19.684], [9.752, 3.242, 23.49], [2.753, 9.963, 22.104], [9.583, 7.276, 19.822], [6.249, 3.238, 23.489], [9.744, 6.301, 17.987], [1.002, 7.196, 23.863], [9.755, 8.491, 23.492], [4.286, 10.067, 18.42], [2.752, 1.99, 21.904], [4.53, 6.052, 20.285], [4.502, 0.576, 22.389], [4.499, 5.824, 22.383], [8.095, 9.992, 18.633], [6.255, 7.236, 21.901], [6.034, 5.883, 18.173], [7.998, 1.943, 23.861], [0.882, 10.376, 18.254], [8.016, 8.638, 20.186], [2.708, 2.257, 19.802], [8.003, 7.193, 23.856], [1.001, 5.829, 22.387], [6.435, 7.233, 19.654], [0.998, 4.39, 23.916], [2.851, 3.521, 18.084], [0.803, 3.386, 19.661], [7.761, 5.037, 13.302], [4.5, 4.384, 23.911], [8.922, 7.726, 16.669], [1.012, 6.439, 20.153], [9.758, 1.992, 21.906], [2.752, 8.488, 23.49], [0.02, 8.095, 15.557], [0.703, 3.804, 16.476], [10.03, 8.867, 18.558], [9.617, 0.99, 18.334], [8.0, 4.386, 23.912], [8.041, 6.044, 20.266], [9.754, 9.963, 22.103], [7.985, 0.826, 20.304], [6.262, 0.427, 18.411], [6.251, 4.71, 22.098], [2.924, 7.346, 19.758], [3.253, 2.611, 15.1], [4.503, 7.191, 23.856], [2.75, 7.24, 21.903], [9.762, 7.242, 21.904], [4.627, 9.506, 16.615], [8.001, 5.825, 22.385], [2.362, 9.012, 18.757], [2.749, 4.712, 22.101], [8.002, 0.574, 22.39], [4.504, 9.633, 23.915], [8.0, 9.635, 23.915], [1.004, 9.638, 23.92], [4.516, 4.664, 18.661], [7.296, 8.137, 17.944], [7.815, 4.229, 17.164], [6.326, 0.429, 15.588], [5.262, 3.664, 14.852], [8.616, 9.752, 16.44], [5.692, 3.135, 17.997], [10.206, 9.994, 14.769], [1.68, 6.911, 14.413], [1.038, 4.97, 18.189], [4.974, 7.246, 16.058], [1.564, 9.477, 13.582], [2.935, 6.102, 18.205], [9.672, 3.762, 13.695], [0.896, 0.568, 16.29]]}, "structure_after_r2SCAN": {"cell_angstrom": [10.5, 10.5, 29.0], "elements": "Si Si Si O O Si O Si O O O O O Si O Si O Si O O O Si O O Si O O O O O Si Si Si O Si Si O Si O O O O Si O Si O O O O O Si Si O O O Si Si O O O Si O O Si O O O O O O O O O O Hf O Hf Hf Hf O O Hf O O O O O O Hf Hf O Hf Hf O O Hf Hf O O Hf Hf Hf O O O Hf O Hf O Hf Hf O O O O O Hf O O Hf O O O O O O O O O O Hf O O O O O Hf O O Hf O O O Hf O Tl Tl Tl O O Lu Tl Lu Tl O O Tl O", "tags": "01111111100001010101110111110010001100111110011111000000000100001001011121112222112112211221212212122121211122121112112211112121121122212122222111111111111111", "positions_angstrom": [[6.223, 4.49, 6.449], [6.007, 4.292, 9.497], [8.316, 2.6, 10.282], [4.157, 3.019, 12.135], [8.872, 7.411, 12.966], [1.253, 5.691, 10.536], [1.027, 4.964, 9.122], [9.396, 7.349, 11.446], [10.328, 5.993, 11.281], [4.187, 0.811, 5.798], [7.568, 8.087, 5.9], [6.368, 3.982, 7.977], [7.666, 4.291, 5.701], [4.954, 7.297, 12.215], [9.73, 7.758, 7.381], [4.599, 1.449, 11.919], [4.166, 2.169, 7.992], [7.57, 0.643, 12.184], [9.373, 4.705, 7.635], [8.541, 1.901, 11.718], [3.62, 0.477, 12.752], [2.769, 9.601, 12.595], [4.89, 8.663, 6.253], [7.703, 6.785, 15.241], [7.611, 6.547, 13.641], [6.624, 5.706, 9.816], [8.153, 7.506, 10.443], [7.22, 10.368, 10.764], [3.679, 10.112, 8.092], [10.27, 10.38, 7.109], [7.503, 0.156, 9.18], [9.988, 9.17, 8.122], [6.169, 7.696, 6.709], [6.127, 0.39, 8.274], [6.682, 7.286, 9.819], [3.815, 4.44, 11.415], [9.416, 6.224, 5.352], [9.2, 7.764, 5.846], [9.589, 3.536, 9.988], [2.21, 4.706, 11.402], [3.788, 8.292, 12.76], [10.414, 8.561, 11.088], [1.327, 8.613, 10.266], [8.571, 9.499, 8.8], [10.389, 3.931, 8.648], [5.466, 7.815, 10.76], [8.322, 1.548, 9.06], [6.833, 3.234, 10.388], [1.979, 7.117, 10.288], [8.347, 10.44, 13.367], [9.216, 4.729, 6.005], [3.746, 9.859, 6.472], [6.428, 7.874, 8.332], [5.076, 3.48, 5.843], [2.205, 9.547, 5.931], [0.645, 10.102, 5.775], [0.906, 2.618, 6.106], [0.977, 9.071, 8.743], [0.717, 1.18, 5.304], [4.442, 4.321, 9.919], [3.995, 2.358, 6.372], [5.842, 6.102, 6.411], [2.51, 2.918, 5.98], [4.596, 0.791, 8.755], [4.515, 1.051, 10.339], [0.59, 2.769, 7.726], [10.373, 3.712, 5.429], [2.319, 9.616, 11.012], [10.183, 8.895, 5.08], [6.212, 7.322, 13.224], [6.083, 1.258, 12.562], [4.44, 5.738, 12.172], [9.526, 4.726, 21.994], [4.535, 8.456, 19.4], [1.842, 2.386, 16.376], [2.508, 1.034, 18.004], [0.777, 0.591, 22.287], [6.026, 8.5, 23.384], [2.522, 3.253, 23.386], [6.026, 9.973, 21.995], [7.74, 3.262, 19.43], [9.38, 2.267, 19.769], [6.025, 2.001, 21.801], [0.839, 0.796, 20.065], [4.228, 3.375, 20.109], [4.274, 1.956, 23.759], [0.776, 1.961, 23.759], [4.148, 0.845, 20.079], [5.988, 2.132, 19.587], [9.526, 3.255, 23.386], [2.527, 9.976, 22.0], [9.362, 7.282, 19.732], [6.023, 3.252, 23.386], [9.524, 6.287, 17.907], [0.776, 7.209, 23.76], [9.529, 8.504, 23.388], [4.072, 10.077, 18.318], [2.526, 2.004, 21.801], [4.303, 6.057, 20.177], [4.276, 0.59, 22.286], [4.273, 5.838, 22.28], [7.884, 10.001, 18.529], [6.029, 7.25, 21.797], [5.816, 5.881, 18.063], [7.772, 1.957, 23.757], [0.672, 10.387, 18.156], [7.788, 8.649, 20.084], [2.496, 2.259, 19.71], [7.777, 7.207, 23.753], [0.775, 5.843, 22.283], [6.217, 7.235, 19.54], [0.772, 4.404, 23.813], [2.638, 3.527, 17.989], [0.581, 3.382, 19.556], [7.693, 5.034, 13.196], [4.274, 4.398, 23.807], [8.768, 7.732, 16.602], [0.798, 6.443, 20.05], [9.532, 2.006, 21.803], [2.526, 8.502, 23.386], [-0.098, 8.085, 15.535], [0.516, 3.832, 16.359], [9.829, 8.868, 18.476], [9.406, 0.992, 18.238], [7.774, 4.399, 23.809], [7.817, 6.057, 20.162], [9.528, 9.976, 21.999], [7.776, 0.834, 20.202], [6.057, 0.44, 18.316], [6.025, 4.723, 21.994], [2.71, 7.358, 19.648], [3.091, 2.673, 15.041], [4.277, 7.205, 23.753], [2.524, 7.253, 21.799], [9.536, 7.255, 21.8], [4.468, 9.55, 16.506], [7.774, 5.838, 22.282], [2.157, 9.023, 18.65], [2.523, 4.726, 21.998], [7.776, 0.588, 22.286], [4.278, 9.646, 23.811], [7.774, 9.648, 23.812], [0.778, 9.652, 23.816], [4.296, 4.668, 18.563], [7.108, 8.127, 17.839], [7.627, 4.244, 17.068], [6.15, 0.545, 15.554], [5.096, 3.764, 14.807], [8.447, 9.753, 16.342], [5.47, 3.128, 17.906], [10.081, 9.97, 14.701], [1.593, 6.922, 14.419], [0.826, 4.981, 18.095], [4.826, 7.282, 15.967], [1.516, 9.467, 13.574], [2.722, 6.121, 18.09], [9.564, 3.728, 13.676], [0.707, 0.595, 16.2]]}, "run_times": ["melt and quench of 2 cells with the learned potential PET-MAD, 64 runs (158 atoms): 1,978 to 5,809 s each on 4 vCPUs (AMD EPYC, Intel Xeon).", "r²SCAN relaxation, 126 runs (158 atoms): 113 to 1,008 s each on 16 vCPUs (AMD EPYC, Intel Xeon).", "HSE06 single point, 3 runs (158 atoms): 393 to 486 s each on 16 vCPUs (AMD EPYC)."]}